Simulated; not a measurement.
{"material": "amorphous SiO₂/largely crystalline HfO₂ with an oxide layer of 75% Ag and 25% Ti", "family": "dipole layers between amorphous silica and largely crystalline hafnia", "design": {"dopant": "Ag", "codopant": "Ti", "share": 25}, "added_cations_1e14_per_cm2": {"Ag": 5.44, "Ti": 1.81}, "method": "Learned potentials made this structure. NEP89 quenched the two films, and PET-MAD relaxed them, and then, with every mass set to 25 u, melted the middle of the stack at 5000 K, held it at 3200 K for 4.5 ps, cooled it to 1400 K in 9 ps and then to 100 K, and relaxed it. r²SCAN at 500 eV (PAW, Γ point, dipole correction) then relaxed it for up to 12 steps, towards 0.12 eV/Å. Atoms tagged 0 stayed where the potentials put them, and those tagged 2 moved as one body. The undoped stacks' and crystalline oxides' values were calculated beforehand in the DFT code, with the same PAW files. A threshold shift is the vacuum step of a blank, which is the same stack with a layer of HfO₂, less this stack's.", "check_against_measurements": "This method missed its check: for six elements, differences between mean shifts were 0.32 V off, where 0.25 was allowed and predicting no change gives 0.44. That supports a large change's direction, and not its size. The other quantities are unchecked. No measured shift was compared for Ag. Measured with Ti alone, in other stacks: about +0.25 V for 1 nm of its oxide (Maeng et al., Applied Physics Letters 96, 082905, 2010).", "limits": "There is no silicon channel, gate metal or fixed charge, and the layer was put at the interface by hand. The potentials have no explicit long-range electrostatics. PET-MAD's energies favour large dipoles more than r²SCAN's do, so it probably exaggerates differences between layers. The slab's free faces can set its gap. The melt's height is fixed by an assumed volume for each oxide, which the added thickness mostly repeats.", "note": "This is one small glass. Its step scatters from glass to glass by 0.6 to 1.2 V, depending on the layer, so only the mean of many is a prediction. A state's shares are as the DFT code divides it among the atoms, and another division would give other shares.", "zero_of_the_shifts": "The blank only adds HfO₂ to HfO₂, which should shift nothing, yet its vacuum step lies 0.26 ± 0.05 V from that of the stack with no layer, for an unknown cause. So the zero of these shifts is unsure by about that much, and those from the blank were mostly more negative than the measured ones.", "threshold_shift_of_all_cells_V": {"mean": -0.882, "standard_error": 0.079, "cells": 122, "mean_from_the_stack_with_no_layer": -0.603}, "r2SCAN": {"vacuum_step_hafnia_less_silica_eV": -0.369, "slab_gap_eV": 1.729, "highest_filled_state_shares": {"Si": 0.0, "O": 0.34, "Hf": 0.04, "Ag": 0.61, "Ti": 0.01}, "lowest_empty_state_shares": {"Si": 0.04, "O": 0.4, "Hf": 0.03, "Ag": 0.44, "Ti": 0.09}, "threshold_shift_V": -1.409, "largest_force_left_eV_per_angstrom": 0.043, "dopants": {"Ag": {"effective_coordination_number": 3.68, "oxygen_bond_angstrom": 2.357, "share_of_its_oxygens_on_Si": 0.38, "share_of_its_oxygens_on_Hf": 0.76}, "Ti": {"effective_coordination_number": 4.92, "oxygen_bond_angstrom": 1.916, "share_of_its_oxygens_on_Si": 0.0, "share_of_its_oxygens_on_Hf": 1.0}}, "Si_O_Si_bridges": 45, "oxygens_on_one_Si": 6, "O_O_bonds": 0}, "structure_from_the_learned_potentials": {"cell_angstrom": [10.5, 10.5, 29.0], "elements": "Si O O Si O O O O O O O O O O Si O O O O Si O Si O Si O O O Si O O Si O Si Si O O O O O Si O O Si Si Si Si Si O O O O O O Si Si O O O Si Si Si Si O O O O O O Si Si O O O O O Hf O O Hf Hf O O O Hf Hf O Hf O Hf O O Hf O O O O O O O O O O Hf Hf O Hf O Hf Hf Hf O O Hf O O O O O O O O Hf O O O O O O Hf O O Hf O Hf Hf O Hf O Hf Hf Hf O O O O Ag O O O Ti O O O Ag Ag Ag Ti Ag Ag", "tags": "011000001100101101111111010100100110011011101011111001101100001100000110122221121212221222111222221221211121111121112211121121211222111122212122111111111111111", "positions_angstrom": [[5.218, 5.362, 8.209], [1.284, 6.083, 11.795], [7.923, 3.893, 9.394], [4.324, 3.213, 6.32], [1.137, 1.319, 6.136], [6.629, 0.207, 6.338], [0.399, 10.289, 8.29], [4.559, 6.758, 7.65], [2.011, 3.823, 10.602], [3.906, 0.335, 13.797], [2.836, 3.386, 5.678], [2.194, 7.564, 6.866], [0.822, 8.051, 10.092], [7.838, 1.337, 8.455], [1.294, 2.755, 9.586], [9.676, 5.822, 10.254], [4.456, 1.588, 6.449], [9.104, 9.362, 10.008], [6.652, 6.928, 11.749], [1.168, 0.629, 11.969], [5.369, 5.568, 9.789], [4.565, 9.709, 9.612], [4.09, 0.058, 10.916], [6.075, 2.774, 11.52], [0.028, 6.51, 5.717], [10.151, 10.486, 12.165], [10.154, 7.907, 7.871], [0.123, 6.901, 11.022], [5.563, 3.87, 5.444], [4.366, 4.037, 7.742], [3.718, 5.417, 13.544], [4.326, 9.26, 6.497], [7.028, 4.199, 6.146], [9.363, 4.584, 9.224], [9.735, 7.826, 12.067], [3.38, 8.829, 8.862], [7.637, 2.713, 6.354], [5.79, 8.777, 10.153], [4.978, 2.33, 12.558], [1.472, 2.885, 6.414], [4.283, 5.942, 12.126], [7.579, 9.35, 12.134], [6.251, 8.497, 11.683], [0.607, 7.782, 6.548], [1.361, 4.44, 11.977], [0.201, 0.11, 6.668], [9.126, 9.314, 11.64], [6.459, 4.349, 11.87], [10.449, 3.891, 12.442], [5.909, 6.437, 17.334], [2.143, 9.765, 12.25], [1.792, 2.91, 8.006], [9.182, 0.542, 6.357], [5.69, 5.679, 11.354], [7.355, 2.378, 9.61], [9.522, 5.233, 7.767], [5.737, 2.651, 9.892], [1.314, 1.33, 10.467], [10.381, 8.952, 9.103], [7.81, 1.194, 6.854], [5.103, 0.162, 6.89], [3.623, 8.076, 7.436], [10.273, 3.273, 9.472], [7.544, 1.997, 11.234], [5.194, 0.178, 8.498], [0.514, 9.245, 5.833], [6.644, 5.122, 7.441], [0.252, 3.848, 5.941], [9.777, 5.136, 6.18], [3.803, 9.988, 12.437], [2.573, 4.226, 13.141], [8.309, 4.967, 5.458], [5.462, 4.034, 18.117], [5.446, 8.454, 21.732], [5.447, 5.735, 21.547], [1.949, 6.99, 23.129], [1.948, 5.736, 21.547], [3.384, 2.417, 15.895], [8.925, 6.125, 19.469], [5.444, 1.734, 23.12], [5.391, 9.817, 17.544], [3.694, 0.441, 23.485], [3.638, 9.806, 19.931], [7.195, 9.572, 22.017], [0.196, 4.327, 22.035], [1.943, 3.21, 21.738], [2.122, 6.164, 19.525], [7.193, 2.882, 23.555], [8.943, 1.734, 23.123], [8.946, 3.213, 21.742], [9.356, 2.278, 18.544], [3.442, 3.427, 17.989], [3.959, 1.625, 18.872], [7.195, 8.136, 23.551], [1.939, 0.486, 21.534], [8.95, 5.741, 21.553], [8.943, 0.488, 21.534], [1.948, 8.456, 21.731], [8.912, 4.768, 17.888], [0.194, 2.881, 23.556], [5.444, 0.484, 21.533], [7.208, 7.028, 19.58], [3.696, 4.324, 22.027], [2.155, 0.564, 19.344], [1.8, 7.293, 17.487], [5.56, 5.88, 19.321], [3.698, 8.138, 23.55], [1.873, 5.808, 16.183], [3.485, 2.304, 13.942], [7.446, 3.27, 18.222], [7.198, 9.754, 19.942], [3.582, 4.5, 19.844], [5.447, 6.988, 23.13], [4.837, 4.516, 14.274], [3.874, 7.02, 19.443], [6.954, 1.518, 18.972], [7.193, 0.44, 23.49], [3.699, 5.693, 23.502], [0.269, 7.245, 19.664], [1.735, 9.997, 17.74], [3.71, 4.954, 16.552], [3.697, 9.573, 22.013], [7.29, 4.512, 19.889], [0.176, 6.602, 15.214], [7.197, 5.693, 23.507], [1.813, 4.806, 18.058], [8.947, 8.459, 21.739], [9.133, 9.805, 17.806], [8.748, 0.433, 19.362], [5.446, 3.209, 21.736], [0.204, 5.694, 23.51], [1.943, 1.734, 23.122], [0.084, 4.548, 19.874], [5.417, 0.168, 19.282], [5.818, 4.896, 16.084], [9.328, 7.174, 17.511], [0.198, 9.575, 22.015], [0.191, 0.44, 23.49], [8.949, 6.991, 23.136], [0.255, 8.673, 18.17], [7.196, 4.327, 22.032], [0.219, 10.045, 19.84], [3.694, 2.882, 23.551], [0.201, 8.137, 23.549], [4.923, 8.797, 12.601], [1.242, 8.052, 13.723], [1.651, 1.68, 13.116], [0.247, 4.325, 16.331], [2.933, 6.471, 14.463], [0.165, 3.619, 18.27], [7.746, 5.733, 15.27], [7.058, 3.363, 16.3], [1.547, 2.377, 18.501], [8.594, 4.84, 13.357], [7.179, 8.42, 17.438], [0.13, 3.106, 14.54], [9.302, 5.845, 16.193], [3.971, 8.151, 17.384], [3.614, 0.142, 16.321]]}, "structure_after_r2SCAN": {"cell_angstrom": [10.5, 10.5, 29.0], "elements": "Si O O Si O O O O O O O O O O Si O O O O Si O Si O Si O O O Si O O Si O Si Si O O O O O Si O O Si Si Si Si Si O O O O O O Si Si O O O Si Si Si Si O O O O O O Si Si O O O O O Hf O O Hf Hf O O O Hf Hf O Hf O Hf O O Hf O O O O O O O O O O Hf Hf O Hf O Hf Hf Hf O O Hf O O O O O O O O Hf O O O O O O Hf O O Hf O Hf Hf O Hf O Hf Hf Hf O O O O Ag O O O Ti O O O Ag Ag Ag Ti Ag Ag", "tags": "011000001100101101111111010100100110011011101011111001101100001100000110122221121212221222111222221221211121111121112211121121211222111122212122111111111111111", "positions_angstrom": [[5.218, 5.362, 8.209], [1.228, 6.06, 11.783], [7.908, 3.899, 9.384], [4.324, 3.213, 6.32], [1.137, 1.319, 6.136], [6.629, 0.207, 6.338], [0.399, 10.289, 8.29], [4.559, 6.758, 7.65], [1.978, 3.817, 10.565], [3.872, 0.317, 13.742], [2.836, 3.386, 5.678], [2.194, 7.564, 6.866], [0.81, 8.049, 10.093], [7.838, 1.337, 8.455], [1.267, 2.737, 9.57], [9.65, 5.826, 10.233], [4.456, 1.588, 6.449], [9.081, 9.345, 9.979], [6.615, 6.902, 11.758], [1.138, 0.592, 11.921], [5.39, 5.566, 9.773], [4.568, 9.701, 9.603], [4.07, 0.045, 10.892], [6.051, 2.74, 11.478], [0.028, 6.51, 5.717], [10.116, 10.472, 12.126], [10.154, 7.907, 7.871], [0.087, 6.902, 11.015], [5.563, 3.87, 5.444], [4.366, 4.037, 7.742], [3.634, 5.358, 13.444], [4.326, 9.26, 6.497], [7.028, 4.199, 6.146], [9.352, 4.579, 9.22], [9.693, 7.822, 12.044], [3.38, 8.829, 8.862], [7.637, 2.713, 6.354], [5.783, 8.757, 10.136], [4.942, 2.24, 12.464], [1.472, 2.885, 6.414], [4.23, 5.888, 12.046], [7.54, 9.339, 12.109], [6.22, 8.47, 11.673], [0.607, 7.782, 6.548], [1.276, 4.416, 11.922], [0.201, 0.11, 6.668], [9.085, 9.302, 11.614], [6.419, 4.31, 11.853], [10.37, 3.82, 12.308], [5.867, 6.298, 17.112], [2.111, 9.734, 12.197], [1.792, 2.91, 8.006], [9.182, 0.542, 6.357], [5.673, 5.649, 11.343], [7.358, 2.381, 9.599], [9.522, 5.233, 7.767], [5.739, 2.643, 9.845], [1.287, 1.306, 10.428], [10.381, 8.952, 9.103], [7.81, 1.194, 6.854], [5.103, 0.162, 6.89], [3.623, 8.076, 7.436], [10.248, 3.251, 9.426], [7.53, 1.982, 11.212], [5.194, 0.178, 8.498], [0.514, 9.245, 5.833], [6.644, 5.122, 7.441], [0.252, 3.848, 5.941], [9.777, 5.136, 6.18], [3.768, 9.958, 12.397], [2.456, 4.194, 13.098], [8.309, 4.967, 5.458], [5.398, 3.895, 17.887], [5.372, 8.282, 21.479], [5.373, 5.564, 21.294], [1.875, 6.818, 22.876], [1.874, 5.564, 21.294], [3.355, 2.314, 15.796], [8.849, 5.96, 19.233], [5.37, 1.562, 22.868], [5.281, 9.685, 17.254], [3.62, 0.27, 23.232], [3.56, 9.641, 19.673], [7.121, 9.4, 21.764], [0.122, 4.155, 21.782], [1.869, 3.038, 21.486], [2.077, 6.032, 19.294], [7.118, 2.71, 23.302], [8.868, 1.563, 22.87], [8.871, 3.041, 21.489], [9.273, 2.118, 18.297], [3.362, 3.272, 17.788], [3.88, 1.466, 18.64], [7.12, 7.964, 23.298], [1.865, 0.314, 21.281], [8.875, 5.569, 21.3], [8.868, 0.316, 21.281], [1.873, 8.285, 21.478], [8.826, 4.619, 17.624], [0.119, 2.709, 23.303], [5.37, 0.312, 21.28], [7.143, 6.861, 19.368], [3.621, 4.152, 21.774], [2.087, 0.408, 19.115], [1.725, 7.158, 17.276], [5.501, 5.731, 19.098], [3.623, 7.966, 23.297], [1.787, 5.67, 15.997], [3.465, 2.3, 13.866], [7.372, 3.095, 17.977], [7.124, 9.59, 19.68], [3.512, 4.362, 19.614], [5.372, 6.816, 22.877], [4.71, 4.357, 14.117], [3.821, 6.877, 19.185], [6.877, 1.336, 18.68], [7.118, 0.268, 23.237], [3.625, 5.521, 23.249], [0.191, 7.076, 19.427], [1.644, 9.858, 17.497], [3.631, 4.844, 16.374], [3.622, 9.401, 21.76], [7.223, 4.334, 19.639], [0.116, 6.456, 14.984], [7.122, 5.521, 23.254], [1.716, 4.664, 17.844], [8.872, 8.287, 21.486], [9.083, 9.676, 17.536], [8.662, 0.269, 19.106], [5.372, 3.037, 21.483], [0.13, 5.522, 23.258], [1.868, 1.562, 22.869], [-0.025, 4.361, 19.632], [5.337, -0.016, 19.0], [5.744, 4.748, 15.901], [9.25, 7.03, 17.273], [0.123, 9.403, 21.762], [0.117, 0.268, 23.238], [8.874, 6.82, 22.883], [0.177, 8.524, 17.949], [7.121, 4.155, 21.78], [0.142, 9.87, 19.596], [3.619, 2.71, 23.298], [0.126, 7.966, 23.296], [4.879, 8.765, 12.568], [1.212, 8.078, 13.777], [1.609, 1.643, 13.063], [0.169, 4.177, 16.094], [2.922, 6.449, 14.361], [0.084, 3.46, 18.031], [7.649, 5.597, 15.046], [6.962, 3.188, 16.055], [1.474, 2.226, 18.287], [8.602, 4.655, 13.297], [7.128, 8.329, 17.062], [0.034, 2.791, 14.413], [9.217, 5.707, 15.97], [3.974, 7.9, 16.975], [3.346, -0.115, 16.05]]}, "run_times": ["melt and quench of 2 cells with the learned potential PET-MAD, 64 runs (159 atoms): 2,038 to 5,096 s each on 4 vCPUs (AMD EPYC, Intel Xeon).", "r²SCAN relaxation, 122 runs (159 atoms): 91 to 1,051 s each on 16 vCPUs (AMD EPYC, Intel Xeon).", "HSE06 single point, 4 runs (159 atoms): 439 to 852 s each on 16 vCPUs (AMD EPYC, Intel Xeon)."]}